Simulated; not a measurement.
{"formula": "Hg2SnF8", "space_group": "C2/m", "property": "Bader charges", "method": {"name": "r²SCAN, with Bader's analysis of the density", "program": "our DFT code", "known_error": "In our tests on over 100 crystals, our DFT code's and VASP's mean charges of an element differed by 0.01 e in the median, and by about 0.3 e at most, in perchlorates, where our DFT code's match a calculation with all the electrons."}, "notes": ["Sites are numbered by element in the order of the structure's list, and are given only where an element's atoms differ by 0.05 e or more.", "A Bader charge is not an oxidation state: in a salt it's usually smaller, and in an alloy it also counts how the atoms share the space.", "Our own script averages the atoms' charges, and gives any maximum of the density on a bond between two like atoms of a non-metal or metalloid to those atoms.", "The values leave out spin–orbit coupling.", "The remaining notes are on the crystal's structure and ground state.", "The gap of a halide in r²SCAN is typically 25 to 35% too narrow, by our tests.", "With spin–orbit coupling a gap in r²SCAN is usually too narrow, so it needn't be nearer the real one than the gap without."], "structure": {"cell": {"a": 9.487, "b": 7.536, "c": 4.668, "beta": 108.27}, "sites": [["Hg", "4i", 0.3437, 0, 0.6408], ["Sn", "2a", 0, 0, 0], ["F", "4i", 0.1257, 0, 0.7371], ["F", "4i", 0.4101, 0, 0.201], ["F", "8j", 0.1348, 0.1812, 0.2495]], "relaxed_in": "r²SCAN", "starting_structure": "a calculated one from the Alexandria database"}, "values": {"mean_charges_e": {"Hg": 1.42, "Sn": 2.85, "F": -0.71}, "charges_of_unlike_sites_e": {"F1": -0.72, "F2": -0.67, "F3": -0.73}, "mean_basin_volumes_Å3": {"Hg": 17.2, "Sn": 9.2, "F": 14.3}}, "ground_state": {"method": "r²SCAN", "program": "our DFT code", "energy_above_hull_meV_per_atom": 6, "magnetic_order": "none"}, "run_times": {"this_property": ["Our DFT code, r²SCAN single point with Bader charges (11 atoms, 256 k-points): 20 s on 4 vCPUs (Intel Xeon)."]}}